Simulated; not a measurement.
{"formula": "K3Hg4F12", "space_group": "Im-3", "property": "plasma frequency and Fermi velocity", "method": {"name": "r²SCAN", "program": "The DFT code and BoltzTraP2 26.3.1", "known_error": "In our tests on 28 metals, its plasma frequencies missed the measured ones by 13% in the median and were mostly too high, most of all in the magnets Fe and FeSn, at 1.7 and 2.6 times the measured."}, "notes": ["BoltzTraP2 interpolated the bands from 45 irreducible k-points. The sums over the Fermi surface are at 300 K, without spin–orbit coupling. The plasma frequency is Drude's, unscreened. All electrons are taken to have one mean free path λ, which isn't calculated. Correlations that make electrons heavier are left out."], "caution": "The crystal's structure or ground state is in some doubt; see the notes after the results.", "structure": {"cell": {"a": 8.811}, "sites": [["K", "6b", 0, 0.5, 0.5], ["Hg", "8c", 0.25, 0.25, 0.25], ["F", "24g", 0, 0.231, 0.2975]], "relaxed_in": "r²SCAN", "starting_structure": "a calculated one from the Alexandria database"}, "values": {"plasma_frequency_eV": 1.84, "rms_fermi_velocity_1e5_m_per_s": 2.79, "resistivity_times_mean_free_path_1e-16_ohm_m2": 40.8}, "ground_state": {"method": "r²SCAN", "program": "dft", "energy_above_hull_meV_per_atom": 17, "magnetic_order": "none"}, "notes_on_the_results": {"notes": ["On their own k-mesh, these sums have 0.30 states per eV and atom at the Fermi level.", "The remaining notes are on the crystal's structure and ground state.", "By the formula's charges, there are holes on its Hg or its anions, which r²SCAN may spread too far. So the real crystal may have moments or a gap, as most other salts with such holes do in our calculations."]}, "run_times": {"this_property": ["r²SCAN single point with band energies (19 atoms, 5×5×5 k-mesh, bands at 18 k-points): 31 s on 4 vCPUs (Intel Xeon).", "r²SCAN single point with band energies, 2 runs (19 atoms, 5×5×5 k-mesh): 21 s (bands at 45 k-points) and 33 s (bands at 320 k-points) on 16 vCPUs (Intel Xeon).", "BoltzTraP2, band interpolation and Boltzmann transport, 2 runs (19 atoms, 3 bands): 2 s (18 irreducible k-points) and 2 s (45 irreducible k-points) on 4 vCPUs (AMD EPYC).", "Together these used 17 vCPU-minutes."]}}